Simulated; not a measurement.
{"formula": "V4Mo3Pd", "space_group": "P4/mmm", "property": "relaxed structure and formation energy", "method": {"name": "r²SCAN", "program": "dft", "known_error": "On alloys and other crystals with few anions or none in our tests, it missed measured formation enthalpies by 0.05 eV per atom and volumes by 1.5% on average. Its competing phases and elements may have used any of our builds. Put on one zero, their energies agreed within 0.13 meV per atom in nine of ten, but about one magnetic run in fifty ended in another state."}, "notes": ["A learned potential took the relaxation's first steps, and DFT finished it. No distortion of lower symmetry was looked for, except any that an order of spins or orbitals brings, so the crystal may be unstable against one.", "The hull is built from a list of measured and predicted phases of these elements, in the same method. Most of those were relaxed by a learned potential and then loosely by DFT, which in a few left the potential's cell as it was.", "In our tests the cohesive energies of 22 transition metals missed by 0.4 eV per atom on average, and a compound carries its elements' errors in proportion.", "The states at the Fermi level are averaged over about 0.1 eV.", "A label such as Mo1 counts that element's sites, in the structure's order.", "The formation energy is relative to bcc V, bcc Mo and fcc Pd (ferromagnetic in r²SCAN, unlike the real metal; the moments lower that metal by about 10 meV per Pd atom).", "Our list of phases has no other structure of this formula, so none was compared."], "structure": {"cell": {"a": 4.318, "c": 6.105}, "sites": [["V", "4i", 0, 0.5, 0.242], ["Mo", "1a", 0, 0, 0], ["Mo", "1b", 0, 0, 0.5], ["Mo", "1c", 0.5, 0.5, 0], ["Pd", "1d", 0.5, 0.5, 0.5]], "relaxed_in": "r²SCAN", "before_relaxation": {"source": "a calculated one from the Alexandria database", "space_group": "P4/mmm", "cell": {"a": 4.346, "c": 6.146}, "sites": [["V", "4i", 0, 0.5, 0.2416], ["Mo", "1a", 0, 0, 0], ["Mo", "1b", 0, 0, 0.5], ["Mo", "1c", 0.5, 0.5, 0], ["Pd", "1d", 0.5, 0.5, 0.5]]}}, "values": {"formation_energy_eV_per_atom": -0.126, "energy_above_hull_meV_per_atom": 38, "cohesive_energy_eV_per_atom": 5.09, "band_gap_eV": 0.0, "states_at_fermi_level_per_eV_per_atom": 0.7, "unenhanced_sommerfeld_coefficient_mJ_per_K2_per_mol_of_atoms": 1.65, "density_g_per_cm3": 8.72, "volume_Å3_per_atom": 14.23, "magnetic_order": "none", "dimensions_of_bonding": 3, "is_polar": false, "nearest_neighbours_Å": {"V–Mo": 2.62, "V–Pd": 2.67}, "neighbours": {"V": "6 Mo (4 at 2.62 and 2 at 2.67 Å), 2 Pd at 2.67 Å and 6 V (1 at 2.96, 4 at 3.05 and 1 at 3.15 Å)", "Mo1": "8 V at 2.62 Å and 6 Mo at 3.05 Å", "Mo2": "8 V at 2.67 Å, 2 Mo at 3.05 Å and 4 Pd at 3.05 Å", "Mo3": "8 V at 2.62 Å, 2 Pd at 3.05 Å and 4 Mo at 3.05 Å", "Pd": "8 V at 2.67 Å and 6 Mo at 3.05 Å"}, "lowest_mixture_of_other_formulas": [{"formula": "V4Mo5", "space_group": "C2/m", "share_of_atoms": 0.562, "formation_energy_eV_per_atom": -0.135, "structure_is_from": "OQMD"}, {"formula": "V3Pd2", "space_group": "I4/mmm", "share_of_atoms": 0.312, "formation_energy_eV_per_atom": -0.228, "structure_is_from": "OQMD"}, {"formula": "VMo", "space_group": "Pm-3m", "share_of_atoms": 0.125, "formation_energy_eV_per_atom": -0.13, "structure_is_from": "OQMD"}], "energy_above_that_mixture_meV_per_atom": 38}, "notes_on_the_results": {"notes": ["No lower state came from starting with parallel or opposed spins."]}, "run_times": {"relaxation_and_ground_state": ["The learned potential PET-OMat, first guess at the structure, which DFT may not use (8 atoms): 9 s on 4 vCPUs (Intel Xeon).", "r²SCAN single point, 11 runs: from 6 s (8 atoms, 256 k-points, light settings) to 28 s (16 atoms, 128 k-points, spin-polarised, light settings) on 4 vCPUs (AMD EPYC), summing to 3.0 min.", "r²SCAN relaxation (8 atoms, 360 k-points, 5 steps): 16 s on 4 vCPUs (AMD EPYC).", "r²SCAN single point with band energies (8 atoms, 392 k-points, bands at 193 k-points): 18 s on 4 vCPUs (AMD EPYC).", "Together these used 15 vCPU-minutes."]}}